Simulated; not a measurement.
{"formula": "NiSe2", "space_group": "Pa-3", "property": "relaxed structure and ground state", "method": {"name": "r²SCAN", "program": "dft", "in_general": "The crystal is relaxed with density functional theory in a plane-wave PAW code, using r²SCAN, a meta-GGA functional, with spin. DFT starts from a learned potential's guess (PET-MAD or PET-OMat) where that lies near the starting structure, and from the starting structure too where the guess goes far. A few collinear magnetic orders are tried wherever a moment survives, and the relaxation keeps the starting symmetry unless such an order lowers it. All this is at 0 K, for perfectly ordered crystals, without zero-point energy, spin–orbit coupling, a Hubbard U or long-range dispersion forces."}, "structure": {"cell": {"a": 6.034}, "sites": [["Ni", "4a", 0, 0, 0], ["Se", "8c", 0.3861, 0.3861, 0.3861]], "relaxed_in": "r²SCAN", "starting_structure": "a measured one from the Crystallography Open Database", "before_relaxation": {"space_group": "Pa-3", "cell": {"a": 5.961}, "sites": [["Ni", "4a", 0, 0, 0], ["Se", "8c", 0.38, 0.38, 0.38]]}}, "values": {"volume_Å3_per_atom": 18.31, "density_g_per_cm3": 6.55, "formation_energy_eV_per_atom": -0.326, "cohesive_energy_eV_per_atom": 3.56, "band_gap_eV": 0.4, "least_direct_gap_eV": 0.68, "magnetic_order": "antiferromagnetic", "net_spin_moment_μB_per_formula_unit": 0.0, "largest_atomic_spin_moment_μB": 1.22}, "measured": ["Measured at an unlisted temperature: a = 5.961 Å (Adachi et al., Journal of the Physical Society of Japan 26, 631, 1969; COD 1537617). The relaxed volume is 3.7% larger. In the measured cell, the relaxed fractional coordinates put every atom within 0.07 Å of its measured place. One Se atom's nearest Se in the measured crystal lies at 2.48 Å, and in the relaxed one those two lie 2.38 Å apart. Either the calculation or the measurement may be at fault, since published coordinates are often much less sure than the cell."], "notes_on_the_results": {"notes": ["Relaxed NiSe₂: space group Pa-3, 12 atoms in the primitive cell, 18.31 Å³ per atom, 6.55 g/cm³", "Neighbours: Ni has 6 Se at 2.52 Å [NiSe₆ octahedron, angles 86 to 94°]. Se has 1 Se at 2.38 Å and 3 Ni at 2.52 Å.", "Formation energy: −0.326 eV per atom, from ferromagnetic fcc Ni (space group Fm-3m) and trigonal Se (space group P3_121).", "Magnetism: antiferromagnetic, with no net moment. Spins are opposed in 2/3 of the Ni–Ni pairs at 4.27 Å and in 1/3 at 6.03 Å. The moments within atomic spheres, whose radii are about 0.4 of each atom's shortest bond and so grow with it, are Ni ±1.22, Se ±0.05 μB.", "This is the lowest state found from eight collinear starts. On the structure relaxed from parallel spins, rougher runs with fewer k-points give the states these energies in meV per Ni, by the share of Ni–Ni pairs that are opposed: this order (2/3 at 4.27 Å and 1/3 at 6.05 Å), −123; 2/3 at 4.27 Å and none at 6.05 Å, −122; half at 4.27 Å and all at 6.05 Å, −107; half at 4.27 Å and 2/3 at 6.05 Å, −105; parallel, 0. With each relaxed and with the full k-points, this state lies 122 meV per Ni below parallel spins. The list leaves out further states, from −88 up. In the list, the states at −122 and 0 are metals.", "This order strains the crystal by up to 0.3% and shifts atoms by up to 0.02 Å, which is averaged out in the structure above. Before that averaging, Ni has 6 Se (2 at 2.50, 1 at 2.53 and 3 at 2.54 Å).", "Band gap (r²SCAN): 0.40 eV, indirect. The least direct gap is 0.68 eV. That is in the zone of the magnetic cell, which is twice as large as the crystal's primitive cell and folds its bands."]}, "run_times": {"this_calculation": ["r²SCAN single point, 4 runs (12 atoms): from 10 s (128 k-points, light settings) to 65 s (128 k-points, spin-polarised, light settings) on 4 vCPUs, summing to 2.2 min.", "r²SCAN single point, 10 runs (spin-polarised): from 14 s (24 atoms, 4×4×4 k-mesh, light settings) to 5.7 min (24 atoms, 216 k-points) on 16 vCPUs, summing to 12 min.", "r²SCAN relaxation, 4 runs (spin-polarised): from 46 s (12 atoms, 250 k-points, 6 steps) to 2.2 min (24 atoms, 48 k-points, 5 steps) on 16 vCPUs (AMD EPYC), summing to 6.7 min.", "r²SCAN single point with band energies, 3 runs (24 atoms, 216 k-points, spin-polarised): from 2.5 min (bands at 37 k-points) to 8.3 min (bands at 96 k-points) on 16 vCPUs, summing to 15 min.", "Together these used 9.4 vCPU-hours."]}}